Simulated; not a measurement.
{"formula": "Sr4BiP2", "space_group": "I-42d", "property": "plasma frequency and Fermi velocity", "method": {"name": "r²SCAN+rVV10", "program": "The DFT code and BoltzTraP2 26.3.1", "known_error": "In our tests on 28 metals, its plasma frequencies missed the measured ones by 13% in the median and were mostly too high, most of all in the magnets Fe and FeSn, at 1.7 and 2.6 times the measured."}, "notes": ["BoltzTraP2 interpolated the bands from 126 irreducible k-points. The sums over the Fermi surface are at 300 K, without spin–orbit coupling. The plasma frequency is Drude's, unscreened. All electrons are taken to have one mean free path λ, which isn't calculated. Correlations that make electrons heavier are left out."], "caution": "The crystal's structure or ground state is in some doubt; see the notes after the results.", "values": {"plasma_frequency_eV": 1.69, "rms_fermi_velocity_1e5_m_per_s": 1.91, "resistivity_times_mean_free_path_1e-16_ohm_m2": 38.3, "lowest_plasma_frequency_eV": 1.62, "highest_plasma_frequency_eV": 1.73, "resistivity_times_mean_free_path_along_best_axis_1e-16_ohm_m2": 37.1, "resistivity_times_mean_free_path_along_worst_axis_1e-16_ohm_m2": 40.8}, "structure": {"cell": {"a": 9.566, "c": 9.455}, "sites": [["Sr", "16e", 0.0726, 0.1724, 0.3169], ["Bi", "4a", 0, 0, 0], ["P", "8d", 0.3764, 0.25, 0.125]], "relaxed_in": "r²SCAN+rVV10", "starting_structure": "a calculated one from the Alexandria database"}, "ground_state": {"method": "r²SCAN+rVV10", "program": "dft", "energy_above_hull_meV_per_atom": 96, "magnetic_order": "none"}, "notes_on_the_results": {"notes": ["The plasma frequency is 1.73 eV in the ab plane and 1.62 along c, with a root mean square of 1.69. On their own k-mesh, these sums have 0.93 states per eV and atom at the Fermi level.", "The resistivity times λ is 37.1 × 10⁻¹⁶ Ω m² in the ab plane and 40.8 along c, with a harmonic mean of 38.3.", "The remaining notes are on the crystal's structure and ground state.", "Spin–orbit coupling takes the ground state's density of states at the Fermi level from 0.82 to 0.66 per eV per atom. So large a change may come from a sharp peak, and is then unreliable."]}, "run_times": {"this_property": ["r²SCAN+rVV10 single point with band energies, 5 runs (14 atoms, 5×5×5 k-mesh): from 8 s (bands at 27 k-points) to 78 s (bands at 320 k-points) on 16 vCPUs, summing to 2.5 min.", "BoltzTraP2, band interpolation and Boltzmann transport, 3 runs (14 atoms, 6 bands): from 3 s (27 irreducible k-points) to 3 s (126 irreducible k-points) on 4 vCPUs (Intel Xeon), summing to 9 s.", "Together these used 41 vCPU-minutes."]}}